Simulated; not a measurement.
{"what": "the Si 2p XPS line at a defect", "defect": "a vacancy of Si", "place": "4.8 Å into the Si from interface 1, the (001) interface of Si₀.₇₅Ge₀.₂₅ under Si", "stack": "Si₀.₇₅Ge₀.₂₅ on Si(001)", "series": ["XPS lines: the Si vacancy in a stack of Si₀.₇₅Ge₀.₂₅ on Si(001), by its depth at interface 1, the (001) interface of Si₀.₇₅Ge₀.₂₅ under Si"], "model": "The clean cell has 240 atoms and is 12.2 × 12.2 Å in the plane. It repeats 17 Å of Si₀.₇₅Ge₀.₂₅ and 16 Å of Si, with no vacuum. The cell is a coherent (001) superlattice of 17 Å of Si₀.₇₅Ge₀.₂₅ and 16 Å of Si, with Si's r²SCAN lattice constant in the plane (a = 5.444 Å). The Si₀.₇₅Ge₀.₂₅ is compressed by 0.9%. The alloy is quasi-random, with nearly its mean composition in each plane, and its band edges are those of a small cell that was chosen to match larger random ones'. It was built from the ideal lattices, and r²SCAN relaxed its atoms and, with the alloy ordered, its period.", "method": "XPS binding energies by ΔSCF in VASP 6.6.1, with plane waves to 420 eV and PAW potentials, in the screened hybrid HSE06, the meta-GGA r²SCAN and the GGA PBEsol, each self-consistent. A binding energy is the total energy with one core electron taken from one atom, less the ground state's, with the atoms held. The valence electrons relax about the hole. The hole is spherical and has no spin, and the other core electrons are frozen, so there are no multiplets, spin–orbit splittings, satellites or widths. The structures were relaxed beforehand in our DFT code's HSE06. The runs have the one k-point (¼, ¼, ¼). The electron leaves the cell, and the hole's periodic images are removed by this study's own solution of Komsa and Pasquarello's model, with the layers' calculated optical permittivities. That leaves a lone hole at its nearest interface, with the thick layer on each side going on for ever, and with any layer of under 8.5 Å between them as it is. No layer has free carriers. The defect has the lowest form that a search found near its site, from starts that were built by rule or proposed by learned potentials. It's named as it was built, and its bonds show what it became. Only a few of the added and near atoms have a hole. Most near ones were picked for a bond to an added atom or for the largest change of their potential in our DFT code, so they aren't typical. Each charge has the spin that a search for lower electronic states found in our DFT code, and keeps it with the hole. Of the charges that stayed at the defect, those given are up to three that HSE06 has lowest as the Fermi level crosses the gap of Si₀.₇₅Ge₀.₂₅, with the one at its top, and the neutral one of a bare O vacancy. None under −4 was tried, and those over +4 only for some impurities and added protons. The defect's own images are removed by that model too, with static permittivities, and its cell is lined up with the clean stack at the far atoms. The PAW files are Ge_d_GW and Si_GW. VASP's warning from BRMIX comes once, as a charged cell's run starts from neutral atoms' densities, and is harmless there. Where mixing didn't settle, a run went on by direct minimisation, and any error from FEXCP is that first try's.", "known_errors": "Against measurements, this study's HSE06 values (r²SCAN's at metals) were off on average by 0.32 eV (28.4%) in 55 shifts of atoms at interfaces or defects (with the right sign in 50 of the 51 of 0.3 eV or more), 0.33 eV (12.1%) in 16 shifts between layers (with the right sign in 16 of the 16 of 0.3 eV or more) and 0.42 eV (42% of a typical shift of 1 eV) in 38 lines counted from another element's or from a metal's Fermi level. Our marks are 25% with nine right signs in ten for each of the first two groups, and 0.5 eV for the third. By those, the first misses. Without GeO₂'s values, whose miss led us to change Ge's PAW file, the first group was 0.29 eV (26.6%) off, and the first misses. 49 more measured values have no calculated one. A measured peak's assignment to a bonding is itself often inferred, and some were measured on another shell, as Ga's and Ge's 3d. Of the shifts in the first two groups, Si's 36 were 0.20 eV (10.8%) off. As a test of the frozen core, HSE06's shifts between gas molecules were set against all-electron ΔSCF in PySCF: Si 2p was, on average over 5 shifts, 0.26 eV (12%) too large. In r²SCAN, a cell of twice the area moved six shifts in three clean stacks by up to 0.04 eV (4% of a shift of 1 eV), and a 4 × 4 mesh of k-points by up to 0.01. A shift between two layers includes this model's interface dipole. Its error can only be judged from the band offsets, which have the functional's own error too. In our DFT code's HSE06 its barrier for holes from Si₀.₇₅Ge₀.₂₅ into Si, as a mean over its interfaces, is 0.04 eV (21%) over the median of 4 laboratories' measurements. Over this study's defects the size checks average 0.02, 0.03 and 0.07 eV at charges 0, ±1 and ±2 (about 9, 3 and 6% of the initial-state changes), though far-reaching forms have none. At ±3 and ±4, where few have one, the correction for the defect's images averages 0.4 eV (25%). No higher charge has one, so those are the least sure. ", "notes": ["An unpaired electron splits the lines of the atoms that it lies on, and the values are of the mean."], "conventions": "A shift is positive where the binding energy is higher, and counts from a layer's mean line in the clean stack: Si 2p from that of the Si₀.₇₅Ge₀.₂₅. A mean line is that of the layer's regular inner atoms, with their mean initial state and the mean screening of up to three of them. A shift's initial-state part is that of the core's Kohn–Sham level in the ground state, and its final-state part is the rest, which comes from how the hole is screened. Each binding energy is calculated as a difference from the same line in a gas, and put on an absolute scale by the measured Si 2p at 107.3 eV in SiH₄ (as given in Ozaki, arXiv:1607.05544, 2016). A shift uses no measured value. The valence edge of Si₀.₇₅Ge₀.₂₅ is its bulk's, at the layer's middle in the clean stack, in each functional's own bands, and a crystal's includes spin–orbit coupling. Its distance from this cell's last filled level is our DFT code's, with r²SCAN's for PBEsol. A measurement from the Fermi level is higher by that level's height over the edge. An IAO charge is an atom's charge in our DFT code's intrinsic atomic orbitals, in HSE06, without the hole. Atoms keep their numbers in the clean stack. A depth counts from the plane that divides two layers, which an interface's own atoms can lie on either side of. Interface 1 is the (001) interface of Si₀.₇₅Ge₀.₂₅ under Si. Interface 2 is the (001) interface of Si under Si₀.₇₅Ge₀.₂₅. Added atoms follow the last. A change is an atom's binding energy with the defect, less its own in the clean stack. Places in Å count from the defect's centre, with z across the layers. A size check is what a cell of twice the area, relaxed again, would add to a line's initial-state part, going by the potential at that atom in our DFT code's HSE06. The values don't include it.", "mean_lines_of_the_clean_stack": [{"line": "Si 2p", "layer": "Si₀.₇₅Ge₀.₂₅", "inner_atoms": 60, "of_which_a_hole_counts_in_the_mean": 1, "shift_eV": "the zero", "Si 2p binding energy from the valence edge of Si₀.₇₅Ge₀.₂₅, eV": {"HSE06": 99.37, "r²SCAN": 99.5, "PBEsol": 99.82}, "standard_deviation_of_their_initial_state_shifts_in_PBEsol_eV": 0.05, "slope_of_the_layer's_initial_state_shifts_along_z_in_PBEsol_eV_per_nm": 0.0, "part of the line that is screening by the other layers, in the continuum model, eV": 0.0}, {"line": "Si 2p", "layer": "Si", "inner_atoms": 80, "of_which_a_hole_counts_in_the_mean": 1, "shift_eV": {"HSE06": 0.0, "r²SCAN": 0.0, "PBEsol": 0.0}, "Si 2p binding energy from the valence edge of Si₀.₇₅Ge₀.₂₅, eV": {"HSE06": 99.37, "r²SCAN": 99.5, "PBEsol": 99.81}, "standard_deviation_of_their_initial_state_shifts_in_PBEsol_eV": 0.0, "slope_of_the_layer's_initial_state_shifts_along_z_in_PBEsol_eV_per_nm": 0.0, "part of the line that is screening by the other layers, in the continuum model, eV": 0.0}], "the_same_atoms_in_the_clean_stack": [{"atom": "Si145", "place": "3.4 Å into the Si from interface 1", "bonds_angstrom": {"Si160": 2.357, "Si135": 2.357, "Si155": 2.358, "Si140": 2.359}, "iao_charge": 0.0, "Si 2p shift, eV": {"HSE06": 0.01, "r²SCAN": 0.01, "PBEsol": 0.01}, "parts_of_PBEsol's_shift_eV": {"initial_state": -0.02, "final_state": 0.03}}, {"atom": "Si159", "place": "4.8 Å into the Si from interface 1", "bonds_angstrom": {"Si163": 2.355, "Si144": 2.356, "Si169": 2.357, "Si148": 2.358}, "iao_charge": 0.0, "Si 2p shift, eV": {"HSE06": 0.0, "r²SCAN": 0.0, "PBEsol": 0.0}, "parts_of_PBEsol's_shift_eV": {"initial_state": -0.03, "final_state": 0.03}}], "with_the_defect": [{"charge": "0", "net_spin_moment_mu_B": 0, "Fermi levels at which our DFT code's HSE06 has it lowest of the charges that stayed at the defect, in eV over the valence edge of Si₀.₇₅Ge₀.₂₅ where that layer comes nearest, in a gap of 0.91 eV": [0.0, 0.47], "place": "4.8 Å into the Si from interface 1", "atoms_with_a_hole": [{"atom": "Si145", "which": "2.1 Å from the defect's centre", "place": "3.7 Å into the Si from interface 1", "bonds_angstrom": {"Si140": 2.355, "Si160": 2.357, "Si135": 2.49}, "bond_angles_degrees": [100, 100, 108], "iao_charge": -0.03, "Si 2p shift, eV": {"HSE06": -0.03, "r²SCAN": -0.17, "PBEsol": -0.16}, "parts_of_PBEsol's_shift_eV": {"initial_state": 0.3, "final_state": -0.46}, "change_eV": {"HSE06": -0.04, "r²SCAN": -0.17, "PBEsol": -0.17}, "parts_of_PBEsol's_change_eV": {"initial_state": 0.32, "final_state": -0.49}, "size_check_eV": 0.06}, {"atom": "Si159", "which": "3.9 Å from the defect's centre", "place": "4.8 Å into the Si from interface 1", "bonds_angstrom": {"Si163": 2.342, "Si169": 2.354, "Si148": 2.361, "Si144": 2.361}, "iao_charge": 0.0, "Si 2p shift, eV": {"HSE06": -0.15, "r²SCAN": -0.17, "PBEsol": -0.17}, "parts_of_PBEsol's_shift_eV": {"initial_state": -0.14, "final_state": -0.03}, "change_eV": {"HSE06": -0.15, "r²SCAN": -0.17, "PBEsol": -0.17}, "parts_of_PBEsol's_change_eV": {"initial_state": -0.11, "final_state": -0.06}, "size_check_eV": 0.02}], "near_atoms_angstrom": {"Si168": [-1.73, -0.3, 1.04], "Si148": [-0.8, 1.58, -1.03], "Si165": [1.74, 0.32, 1.05], "Si145": [0.8, -1.59, -1.06], "Si131": [1.09, 2.28, -2.5], "Si175": [-1.16, -2.25, 2.51], "Si171": [1.16, 2.26, 2.51], "Si135": [-1.09, -2.29, -2.52], "Si138": [-2.46, 1.21, -2.66], "Si180": [2.45, -1.25, 2.66], "Si140": [2.46, -1.21, -2.68], "Si158": [-3.65, -1.16, -0.02], "Si178": [-2.45, 1.25, 2.67], "Si156": [3.66, 1.17, -0.02], "Si160": [1.28, -3.63, 0.02], "Si159": [-1.28, 3.64, 0.02], "Si185": [0.61, -1.81, 4.01]}, "PBEsol's initial-state changes of the near atoms' lines, with no hole, eV": {"Si168 2p": 0.41, "Si148 2p": 0.38, "Si165 2p": 0.38, "Si145 2p": 0.32, "Si131 2p": 0.22, "Si175 2p": 0.22, "Si171 2p": 0.21, "Si135 2p": 0.2, "Si138 2p": -0.11, "Si180 2p": -0.1, "Si140 2p": -0.12, "Si158 2p": -0.1, "Si178 2p": -0.1, "Si156 2p": -0.11, "Si160 2p": -0.11, "Si159 2p": -0.11, "Si185 2p": -0.05}}, {"charge": "−1", "net_spin_moment_mu_B": 1, "hirshfeld_spins_in_dft's_HSE06": {"Si145": 0.2, "Si165": 0.25}, "Fermi levels at which our DFT code's HSE06 has it lowest of the charges that stayed at the defect, in eV over the valence edge of Si₀.₇₅Ge₀.₂₅ where that layer comes nearest, in a gap of 0.91 eV": [0.48, 0.61], "place": "4.8 Å into the Si from interface 1", "atoms_with_a_hole": [{"atom": "Si145", "which": "2.1 Å from the defect's centre", "place": "3.6 Å into the Si from interface 1", "bonds_angstrom": {"Si160": 2.35, "Si140": 2.351, "Si135": 2.396}, "bond_angles_degrees": [103, 103, 104], "iao_charge": -0.18, "Si 2p shift, eV": {"HSE06": -1.03, "r²SCAN": -1.02, "PBEsol": -0.86}, "parts_of_PBEsol's_shift_eV": {"initial_state": -0.49, "final_state": -0.37}, "change_eV": {"HSE06": -1.04, "r²SCAN": -1.03, "PBEsol": -0.87}, "parts_of_PBEsol's_change_eV": {"initial_state": -0.47, "final_state": -0.4}, "size_check_eV": 0.07}, {"atom": "Si159", "which": "3.8 Å from the defect's centre", "place": "4.8 Å into the Si from interface 1", "bonds_angstrom": {"Si163": 2.338, "Si169": 2.362, "Si144": 2.367, "Si148": 2.382}, "iao_charge": -0.02, "Si 2p shift, eV": {"HSE06": -0.39, "r²SCAN": -0.39, "PBEsol": -0.35}, "parts_of_PBEsol's_shift_eV": {"initial_state": -0.31, "final_state": -0.04}, "change_eV": {"HSE06": -0.39, "r²SCAN": -0.38, "PBEsol": -0.35}, "parts_of_PBEsol's_change_eV": {"initial_state": -0.28, "final_state": -0.07}, "size_check_eV": 0.03}], "near_atoms_angstrom": {"Si168": [-1.65, -0.25, 0.97], "Si148": [-0.79, 1.5, -0.97], "Si145": [0.62, -1.66, -1.18], "Si165": [1.71, 0.51, 1.2], "Si131": [1.08, 2.23, -2.47], "Si175": [-1.13, -2.21, 2.47], "Si135": [-1.13, -2.41, -2.63], "Si171": [1.23, 2.38, 2.63], "Si138": [-2.46, 1.17, -2.64], "Si178": [-2.41, 1.26, 2.65], "Si158": [-3.62, -1.16, -0.03], "Si140": [2.4, -1.26, -2.67], "Si180": [2.46, -1.17, 2.67], "Si159": [-1.25, 3.61, 0.03], "Si156": [3.64, 1.18, 0.03], "Si160": [1.25, -3.62, -0.04], "Si185": [0.63, -1.77, 4.0]}, "PBEsol's initial-state changes of the near atoms' lines, with no hole, eV": {"Si168 2p": 0.31, "Si148 2p": 0.28, "Si145 2p": -0.47, "Si165 2p": -0.39, "Si131 2p": 0.07, "Si175 2p": 0.07, "Si135 2p": -0.26, "Si171 2p": -0.24, "Si138 2p": -0.27, "Si178 2p": -0.28, "Si158 2p": -0.26, "Si140 2p": -0.36, "Si180 2p": -0.33, "Si159 2p": -0.28, "Si156 2p": -0.34, "Si160 2p": -0.34, "Si185 2p": -0.24}}, {"charge": "−2", "net_spin_moment_mu_B": 0, "Fermi levels at which our DFT code's HSE06 has it lowest of the charges that stayed at the defect, in eV over the valence edge of Si₀.₇₅Ge₀.₂₅ where that layer comes nearest, in a gap of 0.91 eV": [0.62, 0.91], "place": "4.8 Å into the Si from interface 1", "new_bonds_angstrom": {"Si148–Si165": 2.63, "Si148–Si168": 2.64}, "broken_bonds_angstrom": {"Si148–Si159": 2.68}, "atoms_with_a_hole": [{"atom": "Si145", "which": "2.1 Å from the defect's centre", "place": "3.4 Å into the Si from interface 1", "bonds_angstrom": {"Si135": 2.357, "Si140": 2.358, "Si160": 2.428}, "bond_angles_degrees": [100, 101, 108], "iao_charge": -0.11, "Si 2p shift, eV": {"HSE06": -0.93, "r²SCAN": -0.91, "PBEsol": -0.78}, "parts_of_PBEsol's_shift_eV": {"initial_state": -0.62, "final_state": -0.16}, "change_eV": {"HSE06": -0.94, "r²SCAN": -0.92, "PBEsol": -0.79}, "parts_of_PBEsol's_change_eV": {"initial_state": -0.6, "final_state": -0.19}, "size_check_eV": 0.05}, {"atom": "Si159", "which": "3.5 Å from the defect's centre", "place": "4.8 Å into the Si from interface 1", "bonds_angstrom": {"Si163": 2.355, "Si169": 2.357, "Si144": 2.428}, "bond_angles_degrees": [100, 100, 108], "iao_charge": -0.12, "Si 2p shift, eV": {"HSE06": -0.92, "r²SCAN": -0.91, "PBEsol": -0.77}, "parts_of_PBEsol's_shift_eV": {"initial_state": -0.6, "final_state": -0.17}, "change_eV": {"HSE06": -0.93, "r²SCAN": -0.9, "PBEsol": -0.77}, "parts_of_PBEsol's_change_eV": {"initial_state": -0.57, "final_state": -0.2}, "size_check_eV": 0.03}], "near_atoms_angstrom": {"Si148": [-0.3, 0.91, -0.68], "Si168": [-1.75, -0.37, 1.11], "Si165": [1.62, 0.77, 1.11], "Si145": [0.51, -1.53, -1.38], "Si131": [1.14, 2.2, -2.46], "Si138": [-2.24, 1.07, -2.47], "Si159": [-1.12, 3.36, 0.01], "Si175": [-1.22, -2.25, 2.55], "Si180": [2.33, -1.06, 2.56], "Si160": [1.15, -3.47, -0.08], "Si140": [2.42, -1.23, -2.73], "Si178": [-2.46, 1.24, 2.69], "Si158": [-3.66, -1.22, 0.01], "Si171": [1.23, 2.49, 2.68], "Si135": [-1.19, -2.47, -2.72], "Si156": [3.65, 1.27, 0.01], "Si185": [0.58, -1.75, 3.99]}, "PBEsol's initial-state changes of the near atoms' lines, with no hole, eV": {"Si148 2p": 0.47, "Si168 2p": -0.51, "Si165 2p": -0.51, "Si145 2p": -0.6, "Si131 2p": -0.48, "Si138 2p": -0.51, "Si159 2p": -0.57, "Si175 2p": -0.27, "Si180 2p": -0.26, "Si160 2p": -0.3, "Si140 2p": -0.58, "Si178 2p": -0.55, "Si158 2p": -0.5, "Si171 2p": -0.53, "Si135 2p": -0.56, "Si156 2p": -0.52, "Si185 2p": -0.38}}], "agreement_of_the_functionals_on_the_changes": {"margin": 0.1, "all methods": {"on_each_atom's_sign": {"agree": 5, "disagree": 0, "too_close_to_tell": 1}, "on_each_pair's_order": {"agree": 11, "disagree": 0, "too_close_to_tell": 4}}, "r²SCAN against HSE06": {"on_each_atom's_sign": {"agree": 5, "disagree": 0, "too_close_to_tell": 1}, "on_each_pair's_order": {"agree": 12, "disagree": 0, "too_close_to_tell": 3}, "mean_difference": -0.0133, "mean_absolute_difference_as_percent_of_the_mean_size": 6.3, "mean_absolute_difference_in_changes_between_atoms_as_percent_of_their_mean_size": 11.6}, "PBEsol against HSE06": {"on_each_atom's_sign": {"agree": 5, "disagree": 0, "too_close_to_tell": 1}, "on_each_pair's_order": {"agree": 11, "disagree": 0, "too_close_to_tell": 4}, "mean_difference": 0.0617, "mean_absolute_difference_as_percent_of_the_mean_size": 19.2, "mean_absolute_difference_in_changes_between_atoms_as_percent_of_their_mean_size": 27.2}}, "median minutes for one hole on 32 CPUs, with each functional starting from the last one's orbitals": {"PBEsol": 4.0, "r²SCAN": 7.0, "HSE06": 25.2}, "run_times": ["single points of the ground state in VASP, in PBEsol, then r²SCAN, then HSE06, 4 runs (239 to 240 atoms): 2,188 to 4,366 s each on 32 vCPUs (AMD EPYC).", "single points with a core hole in VASP, in PBEsol, then r²SCAN, then HSE06, 10 runs (239 to 240 atoms): 1,803 to 3,547 s each on 32 vCPUs (AMD EPYC, Intel Xeon).", "single points with a core hole in VASP, in PBEsol, then r²SCAN, 2 runs (239 atoms): 470 to 1,291 s each on 32 vCPUs (AMD EPYC)."]}